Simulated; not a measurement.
{"formula": "Cr2TiSe4", "space_group": "C2/m", "property": "plasma frequency and Fermi velocity", "method": {"name": "r²SCAN", "program": "The DFT code and BoltzTraP2 26.3.1", "known_error": "In our tests on 28 metals, its plasma frequencies missed the measured ones by 13% in the median and were mostly too high, most of all in the magnets Fe and FeSn, at 1.7 and 2.6 times the measured."}, "notes": ["The sums over the Fermi surface are at 300 K, without spin–orbit coupling. The plasma frequency is Drude's, unscreened. All electrons are taken to have one mean free path λ, which isn't calculated. Correlations that make electrons heavier are left out.", "These are the figures of the magnetic order that is given, and can change much with that order.", "The remaining notes are on the crystal's structure and ground state.", "r²SCAN can give a metal moments that are too large, or that the real one lacks, and can choose the wrong order."], "caution": "Some of these results are doubtful; see the notes after them.", "structure": {"cell": {"a": 13.605, "b": 3.649, "c": 6.488, "beta": 117.96}, "sites": [["Cr", "4i", 0.2619, 0, 0.2783], ["Ti", "2a", 0, 0, 0], ["Se", "4i", 0.1266, 0, 0.4485], ["Se", "4i", 0.3658, 0, 0.0276]], "relaxed_in": "r²SCAN", "starting_structure": "a calculated one from the Materials Project"}, "values": {"plasma_frequency_eV": 0.66, "rms_fermi_velocity_1e5_m_per_s": 1.82, "resistivity_times_mean_free_path_1e-16_ohm_m2": 225, "lowest_plasma_frequency_eV": 0.51, "highest_plasma_frequency_eV": 0.74, "resistivity_times_mean_free_path_along_best_axis_1e-16_ohm_m2": 178, "resistivity_times_mean_free_path_along_worst_axis_1e-16_ohm_m2": 350, "spin_polarisation_of_current_percent": 100}, "ground_state": {"method": "r²SCAN", "program": "dft", "energy_above_hull_meV_per_atom": 0, "magnetic_order": "ferromagnetic"}, "notes_on_the_results": {"notes": ["The plasma frequency is 0.74 eV along b, 0.70 at 11° from the normal to the bc plane and 0.51 at 11° from c, with a root mean square of 0.66.", "The resistivity times λ is 178 × 10⁻¹⁶ Ω m² along b, 207 at 13° from the normal to the bc plane and 350 at 13° from c, with a harmonic mean of 225.", "The mean plasma frequency is 0.66 eV for the majority spin and 0.00 eV for the minority spin, which add in squares. In these sums the two spins have 0.10 and 0.00 states per eV and atom. With one relaxation time, the current's spin polarisation is 100%, in favour of the majority spin.", "These figures aren't quite converged: between the two densest k-meshes that were used, the lowest, the middle and the highest plasma frequency differ by 0.01, 0.03 and 0.02 eV, and their root mean square by 4%.", "A check of the slopes at some points suggests that the interpolation makes the plasma frequency about 3% too low.", "In this method it has few carriers, whose number rests on a slight overlap of the bands, so these figures are only rough.", "The remaining notes are on the crystal's structure and ground state.", "The ground state's bands, in r²SCAN, touch or overlap only slightly, and that functional can close a real gap."]}, "run_times": {"this_property": ["r²SCAN single point with band energies, 23 runs (7 atoms, 648 k-points, spin-polarised): from 18 s (bands at 146 k-points) to 40 s (bands at 813 k-points) on 16 vCPUs (AMD EPYC), summing to 12 min.", "BoltzTraP2, band interpolation and Boltzmann transport, 4 runs (7 atoms, 5 bands): from 3 s (146 irreducible k-points) to 59 s (3,162 irreducible k-points) on 4 vCPUs (AMD EPYC), summing to 71 s.", "BoltzTraP2, band interpolation and Boltzmann transport (7 atoms, 5 bands, 8,938 irreducible k-points): 5.0 min on 32 vCPUs (Intel Xeon).", "Together these used 6.0 vCPU-hours."]}}